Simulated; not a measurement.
{"property": "formation energy and charge levels of a defect in a 2D semiconductor or insulator", "host": "monolayer InSe (GaSe type)", "formula": "InSe", "defect": "Sb on a site of In beside a vacancy on a site of Se", "symbol": "Sb_In–v_Se", "series": ["Atoms on a site of In, beside a vacancy on a site of Se, in monolayer InSe, with what is put in changing", "Monolayers with Sb on the site of a cation beside a vacancy on the site of an anion, with the host changing"], "method": "Plane-wave PAW DFT in our DFT code, on a free-standing monolayer that repeats only in its plane, with no symmetry and no vibrations. r²SCAN+rVV10 made 87 rough relaxations in a cell of 36 sites at one k-point, from different sites, remade bonds, random moves and net spins, and from the lowest neutral shapes among 120 relaxations in the learned potential PET-MAD and in another. r²SCAN+rVV10 relaxed the lowest few at each charge in the main cell of 144 sites at Γ, and HSE06, which has no dispersion here, relaxed the lowest few of those, and each charge's shape at the next. r²SCAN+rVV10 also tried HSE06's lowest. rev-vdW-DF2 relaxed only r²SCAN+rVV10's lowest, or failing that HSE06's. Each of these three functionals has its own lattice, which is held. Forces were brought under 0.025 eV/Å. The charges from −2 to +2 were tried. The screened hybrid is a single point on HSE06's structure. It is r²SCAN with a share of exact exchange that follows the sheet's calculated screening, from 14% at short range to 100% at long range. Spin–orbit coupling is only in the values that name it, which are single points with any moment along the normal. Each listed charge's lowest state in the main cell was tested by our DFT code's search for lower electronic states. A charged cell is corrected to a lone defect by our own form of the dielectric-slab correction (after Komsa and others, Phys. Rev. X 4, 031044), with r²SCAN+rVV10's static polarisabilities and the far atoms' potentials. The large cell has 256 sites.", "lab_check_and_known_error": "This kind missed its lab check for levels, sites and ionisation energies, and passed it for the type of doping. The levels were measured by tunnelling in Mo and W dichalcogenides on substrates, while these sheets are free, and are themselves uncertain by 0.1 to 0.35 eV. With spin–orbit shifts added, HSE06's one-electron levels missed 21 measured depths by 0.30 eV on average (14% of the gap, against a mark of 10%), mostly by being shallower, and ordered 87% of clearly different pairs rightly. Its charge transition levels missed 12 by 0.29 eV (15%), the screened hybrid's by 0.27 (14%), and both ordered only 55% rightly. HSE06 had the measured type of doping in 24 of 26 cases, and the site, shape or spin in 10 of 14, some of them measured on thicker crystals, and two hosts' ionisation energies missed by 3% on average. Before doubtful measurements were set aside those were 25 of 29, 10 of 15 and, for three hosts, 6%. No formation energy was checked against a measurement. In r²SCAN+rVV10, and mostly in Mo and W dichalcogenides, a cell about twice as large moved formation energies and levels by 0.02 eV on average (under 1% of the mean energy or gap), though a shallow carrier's can move by 0.2. In that functional VASP repeated 49 formation energies to 0.02 eV on average (0.7% of their mean size), and 99 levels to under 0.01 eV (0.3% of the gap). In 59 cases from across this kind, a search with three times the starts found an HSE06 state that was over 0.1 eV lower (4% of a typical gap) at 10 of 195 charges, by up to 0.85 eV, though at none in a Mo or W dichalcogenide.", "definitions": "A defect counts as named while its guests stay near their sites and no other atom leaves its own by most of a bond. Other defects of the same atoms, such as swaps, weren't searched in full. Charge transition levels are thermodynamic, between the lowest shapes and spins found at each charge, and include the weakly screened energy of charging a sheet in vacuum. Of the band gaps, only the screened hybrid's and G₀W₀'s have that energy too, so a level just beyond another method's edge (a negative depth) can be inside a free sheet's gap. The screened hybrid's depths can be a few tenths of an eV too large, as its gap is mostly wider than G₀W₀'s and lacks spin–orbit coupling. A substrate or a dielectric would narrow the gap, and make donors and acceptors shallower. A carrier spreads over the cell if its mean weight on the outer half of the atoms is over 60% of that on all. A charge that is only such a carrier isn't counted, and a method that doesn't hold a charge has no value for its levels. A defect that is positive at mid-gap acts as a donor, and one that is negative as an acceptor, while a neutral one may still be a deep trap. There two charges are given where a level lies within 0.1 eV, and a neutral defect's spread carrier counts as given up. The screening length is 2π times the in-plane polarisability. One-electron levels are Kohn–Sham eigenvalues above that method's valence band, aligned by the far atoms with no charge correction. They're among the ten bands on either side of the last filled one, less those that spread over the cell. Without spin or spin–orbit coupling each holds two electrons. HSE06's solid reservoirs have r²SCAN+rVV10's cells, which are scaled to its own minimum unless they hold layers, chains or molecules. In a limit that is rich in one of the host's elements, the monolayer sets the other's, and no further compound is considered. A method in which the monolayer is unstable against its elements has no such limits. Heights count from the bent sheet, and nearest atoms are in Å from the defect's middle, with z along the normal. Moments are Hirshfeld's. A small v is a vacancy.", "notes": [], "host_values": {"lattice_constants_Å": {"HSE06": [4.039], "r²SCAN+rVV10": [4.007], "rev-vdW-DF2": [4.049]}, "bonds_in_HSE06_Å": {"In–Se": [2.65], "In–In": [2.8]}, "band_gap_eV": {"HSE06": 2.27, "screened hybrid": 3.18, "r²SCAN+rVV10": 2.07, "rev-vdW-DF2": 1.46, "r²SCAN+rVV10 with spin–orbit coupling": 2.05, "G₀W₀ from r²SCAN, on HSE06's structure": 3.02}, "valence_band_from_the_vacuum_eV": {"HSE06": -6.43, "screened hybrid": -6.95, "r²SCAN+rVV10": -6.27, "rev-vdW-DF2": -6.16, "r²SCAN+rVV10 with spin–orbit coupling": -6.24}, "static_screening_length_in_r²SCAN+rVV10_Å": 40.1, "carriers_trapped_by_the_perfect_sheet": {"about": "In the same cells and methods, the sheet with no defect was searched for a pair of holes or of electrons that traps itself, from joined atoms and broken bonds, and in HSE06 for a single carrier, from a few distortions. A positive depth means that they are lower trapped than in the band, and a negative one that the state is metastable. No barrier to trapping was calculated, and none of this was checked against a measurement.", "states": [{"carriers": "a hole", "structure_in_HSE06": "No bond is made or broken. The largest moment is 0.09 μB, on Se.", "transition": "(+1/0)", "above_the_valence_band_eV": {"HSE06": -0.24, "screened hybrid": 0.2}}, {"carriers": "two holes", "structure_in_HSE06": "One In lies 1.09 Å outwards from a site of In, with 3 Se at 2.52 Å. One In lies 1.09 Å outwards from a site of In, with 3 Se at 2.52 Å. Those two sites are 2.80 Å apart, one above the other.", "transition": "(+2/0)", "above_the_valence_band_eV": {"HSE06": -0.41, "screened hybrid": -0.05, "r²SCAN+rVV10": -0.74}}]}, "formation_energy_eV_per_formula_unit": {"HSE06": -1.29, "r²SCAN+rVV10": -1.2, "rev-vdW-DF2": -0.89}}, "formation_energy_when_neutral_eV": {"from solid Sb (R-3m), solid In (I4/mmm) and solid Se (P3_121)": {"HSE06": 3.38, "r²SCAN+rVV10": 3.38, "rev-vdW-DF2": 2.87, "r²SCAN+rVV10 in the large cell": 3.39}, "on the two limits": "They are lower bounds, since a guest's own compounds with the host's elements may form first, which can raise them by several eV.", "In-rich, with Sb from solid Sb (R-3m)": {"HSE06": 2.09, "r²SCAN+rVV10": 2.18, "rev-vdW-DF2": 1.98}, "Se-rich, with Sb from solid Sb (R-3m)": {"HSE06": 2.09, "r²SCAN+rVV10": 2.18, "rev-vdW-DF2": 1.98}}, "energy_to_part_it_into_its_two_neutral_defects_eV": {"HSE06": 1.29, "r²SCAN+rVV10": 1.25, "rev-vdW-DF2": 0.88}, "charge_with_the_Fermi_level_at_mid_gap": {"HSE06": "0", "screened hybrid": "0", "r²SCAN+rVV10": "0", "rev-vdW-DF2": "0"}, "charges_stable_within_the_gap": {"HSE06": [2, 1, 0, -1], "screened hybrid": [2, 1, 0, -1, -2]}, "charge_transition_levels": [{"transition": "(+2/+1)", "from_the_vacuum_eV": {"HSE06": -6.07, "screened hybrid": -6.18, "r²SCAN+rVV10": -6.22, "rev-vdW-DF2": -6.27, "r²SCAN+rVV10 with spin–orbit coupling": -6.22, "r²SCAN+rVV10 in the large cell": -6.25}, "above_the_valence_band_eV": {"HSE06": 0.37, "screened hybrid": 0.77, "r²SCAN+rVV10": 0.05, "rev-vdW-DF2": -0.11, "r²SCAN+rVV10 with spin–orbit coupling": 0.02, "r²SCAN+rVV10 in the large cell": 0.02}, "below_the_conduction_band_eV": {"HSE06": 1.9, "screened hybrid": 2.41, "r²SCAN+rVV10": 2.03, "rev-vdW-DF2": 1.57, "r²SCAN+rVV10 with spin–orbit coupling": 2.03, "r²SCAN+rVV10 in the large cell": 2.05}}, {"transition": "(+1/0)", "from_the_vacuum_eV": {"HSE06": -5.75, "screened hybrid": -5.83, "r²SCAN+rVV10": -5.78, "rev-vdW-DF2": -5.72, "r²SCAN+rVV10 with spin–orbit coupling": -5.79, "r²SCAN+rVV10 in the large cell": -5.79}, "above_the_valence_band_eV": {"HSE06": 0.68, "screened hybrid": 1.12, "r²SCAN+rVV10": 0.49, "rev-vdW-DF2": 0.44, "r²SCAN+rVV10 with spin–orbit coupling": 0.46, "r²SCAN+rVV10 in the large cell": 0.48}, "below_the_conduction_band_eV": {"HSE06": 1.59, "screened hybrid": 2.06, "r²SCAN+rVV10": 1.58, "rev-vdW-DF2": 1.03, "r²SCAN+rVV10 with spin–orbit coupling": 1.59, "r²SCAN+rVV10 in the large cell": 1.59}}, {"transition": "(0/-1)", "from_the_vacuum_eV": {"HSE06": -4.76, "screened hybrid": -4.89, "r²SCAN+rVV10": -4.81, "rev-vdW-DF2": -4.86, "r²SCAN+rVV10 with spin–orbit coupling": -4.81, "r²SCAN+rVV10 in the large cell": -4.81}, "above_the_valence_band_eV": {"HSE06": 1.67, "screened hybrid": 2.05, "r²SCAN+rVV10": 1.46, "rev-vdW-DF2": 1.29, "r²SCAN+rVV10 with spin–orbit coupling": 1.43, "r²SCAN+rVV10 in the large cell": 1.46}, "below_the_conduction_band_eV": {"HSE06": 0.59, "screened hybrid": 1.13, "r²SCAN+rVV10": 0.61, "rev-vdW-DF2": 0.17, "r²SCAN+rVV10 with spin–orbit coupling": 0.62, "r²SCAN+rVV10 in the large cell": 0.61}}, {"transition": "(-1/-2)", "from_the_vacuum_eV": {"HSE06": -4.16, "screened hybrid": -4.21, "r²SCAN+rVV10": -4.08, "rev-vdW-DF2": -4.2, "r²SCAN+rVV10 with spin–orbit coupling": -4.08, "r²SCAN+rVV10 in the large cell": -4.08}, "above_the_valence_band_eV": {"HSE06": 2.28, "screened hybrid": 2.74, "r²SCAN+rVV10": 2.19, "rev-vdW-DF2": 1.96, "r²SCAN+rVV10 with spin–orbit coupling": 2.16, "r²SCAN+rVV10 in the large cell": 2.19}, "below_the_conduction_band_eV": {"HSE06": -0.01, "screened hybrid": 0.44, "r²SCAN+rVV10": -0.12, "rev-vdW-DF2": -0.5, "r²SCAN+rVV10 with spin–orbit coupling": -0.12, "r²SCAN+rVV10 in the large cell": -0.11}}], "agreement_of_the_methods": "HSE06, r²SCAN+rVV10 and rev-vdW-DF2 agree on the sign of the formation energy from the elements, and span 0.51 eV, or 15% of the largest. HSE06, screened hybrid, r²SCAN+rVV10 and rev-vdW-DF2 agree on its charge at mid-gap. From the vacuum, the 4 functionals' (+2/+1) levels span 0.20 eV, or 9% of HSE06's gap. From the vacuum, the 4 functionals' (+1/0) levels span 0.11 eV, or 5% of HSE06's gap. From the vacuum, the 4 functionals' (0/-1) levels span 0.13 eV, or 6% of HSE06's gap. From the vacuum, the 4 functionals' (-1/-2) levels span 0.13 eV, or 6% of HSE06's gap.", "states": [{"charge": 2, "method": "HSE06", "net_spin_μB": 0, "structure": "One Sb lies 0.06 Å outwards and 0.31 Å sideways from a site of In, with 2 Se at 2.59 Å and 1 In at 2.88 Å. A site of Se is empty, and around it In–In is 4.77 Å, against 4.04 Å in the perfect sheet. The two sites are 2.64 Å apart.", "Bader_charges_e": ["Sb +0.40"], "one_electron_levels_in_the_gap_eV": {"HSE06": ["1.77: empty, 59% on In, 32% on Se, 9% on Sb", "2.02: empty, 45% on In, 33% on Se, 22% on Sb"], "r²SCAN+rVV10 with spin–orbit coupling": ["1.36 (×2): empty", "1.54 (×2): empty"]}, "charge_correction_eV": 2.69, "nearest_atoms": ["Sb 0.00 -1.01 1.37", "Se -1.90 -2.42 2.43", "Se 1.90 -2.42 2.43", "In 0.00 -1.48 -1.47", "In -2.38 2.38 1.18", "In 2.38 2.38 1.18", "Se -2.01 4.48 2.64", "Se 2.01 4.48 2.64", "Se 4.02 1.02 2.65", "Se -4.02 1.02 2.65", "In 1.98 -4.89 1.27", "In -1.98 -4.89 1.27", "In 4.09 -1.27 1.30", "In -4.09 -1.27 1.30"]}, {"charge": 1, "method": "HSE06", "net_spin_μB": 1, "structure": "One Sb lies 0.12 Å outwards and 0.24 Å sideways from a site of In, with 2 Se at 2.60 Å and 1 In at 2.91 Å. A site of Se is empty, and around it In–In is 3.48 Å, against 4.04 Å in the perfect sheet. The two sites are 2.64 Å apart.", "largest_moments_μB": ["In 0.21", "In 0.21", "In 0.08", "In 0.07"], "Bader_charges_e": ["Sb +0.42"], "one_electron_levels_in_the_gap_eV": {"HSE06": ["0.68: up, filled, 59% on In, 36% on Se, 5% on Sb", "2.04: up, empty, 45% on In, 37% on Se, 19% on Sb", "1.41: down, empty, 61% on In, 34% on Se, 5% on Sb", "2.18: down, empty, 39% on In, 37% on Se, 23% on Sb"], "r²SCAN+rVV10 with spin–orbit coupling": ["0.54: filled", "1.04: empty", "1.63: empty", "1.73: empty"]}, "charge_correction_eV": 0.68, "nearest_atoms": ["Sb 0.00 -1.04 1.43", "Se 1.92 -2.47 2.44", "Se -1.92 -2.47 2.44", "In 1.74 2.30 1.29", "In -1.75 2.31 1.29", "In 0.00 -1.41 -1.46", "Se 3.79 1.08 2.55", "Se -3.79 1.08 2.55", "Se -1.98 4.56 2.64", "Se 1.98 4.56 2.64", "In -4.03 -1.22 1.31", "In 4.04 -1.22 1.30"], "next_states_found": [{"higher_by_eV": {"HSE06": 0.03}, "net_spin_μB": 1, "structure": "One Sb lies 0.71 Å sideways from a site of In, with 2 Se at 2.62 and 2.95 Å and 2 In at 2.87 and 3.24 Å. A site of Se is empty, and around it In–In is 4.41 Å, against 4.04 Å in the perfect sheet. The two sites are 2.64 Å apart."}]}, {"charge": 0, "method": "HSE06", "net_spin_μB": 0, "structure": "One Sb lies 1.13 Å sideways from a site of In, with 1 Se at 2.68 Å and 3 In at 2.85, 2.93 and 3.19 Å. From it, that site's other neighbours are 1 Se at 3.57 Å. A site of Se is empty, and around it In–In is 4.29 Å, against 4.04 Å in the perfect sheet. The two sites are 2.64 Å apart. The sheet bends by 0.2 Å across the cell.", "Bader_charges_e": ["Sb -0.05"], "one_electron_levels_in_the_gap_eV": {"HSE06": ["0.10: filled, 64% on Se, 34% on In", "0.52: filled, 50% on Se, 30% on In, 19% on Sb", "1.81: empty, 44% on In, 38% on Se, 18% on Sb"], "r²SCAN+rVV10 with spin–orbit coupling": ["0.09 (×2): filled", "0.55 (×2): filled", "1.41 (×2): empty"]}, "nearest_atoms": ["Sb 0.11 -0.61 1.27", "Se 1.66 -2.47 2.42", "In -2.22 1.56 1.26", "Se -2.15 -2.91 2.80", "In -0.02 -1.51 -1.43", "In 2.06 1.56 1.02", "Se 1.88 3.84 2.44", "In 1.75 -5.05 1.39", "Se -2.06 3.91 2.51", "In 3.96 -1.64 1.30", "In -4.12 -1.85 1.58", "In -2.21 -5.15 1.59", "Se -4.15 0.58 2.70"], "next_states_found": [{"higher_by_eV": {"HSE06": 0.02}, "net_spin_μB": 0, "structure": "One Sb lies 0.13 Å outwards and 0.17 Å sideways from a site of In, with 2 Se at 2.60 Å and 1 In at 2.92 Å. A site of Se is empty, and around it In–In is 2.98 Å, against 4.04 Å in the perfect sheet. The two sites are 2.64 Å apart. Of the host's atoms, these have drawn together: In–In from 4.04 to 2.98 Å."}, {"higher_by_eV": {"HSE06": 0.31}, "net_spin_μB": 2, "structure": "One Sb lies 0.16 Å outwards and 0.90 Å sideways from a site of In, with 3 In at 2.87 and 3.15 (×2) Å and 2 Se at 2.95 Å. A site of Se is empty, and around it In–In is 4.00 Å, against 4.04 Å in the perfect sheet. The two sites are 2.64 Å apart."}]}, {"charge": -1, "method": "HSE06", "net_spin_μB": 1, "structure": "One Sb lies 0.14 Å outwards and 1.25 Å sideways from a site of In, with 3 In at 2.86, 2.88 and 2.94 Å. From it, that site's other neighbours are 2 Se at 3.12 and 3.47 Å. A site of Se is empty, and around it In–In is 4.12 Å, against 4.04 Å in the perfect sheet. The two sites are 2.64 Å apart. The sheet bends by 0.2 Å across the cell.", "largest_moments_μB": ["Sb 0.30", "Se 0.19", "In 0.13", "In 0.08"], "Bader_charges_e": ["Sb -0.14"], "one_electron_levels_in_the_gap_eV": {"HSE06": ["0.13: up, filled, 65% on Se, 34% on In", "0.19: up, filled, 64% on Se, 34% on In", "0.54: up, filled, 49% on Se, 34% on In, 18% on Sb", "0.91: up, filled, 42% on Se, 33% on In, 24% on Sb", "0.15: down, filled, 65% on Se, 34% on In", "0.21: down, filled, 65% on Se, 33% on In", "0.70: down, filled, 49% on Se, 33% on In, 18% on Sb", "1.66: down, empty, 39% on Se, 37% on In, 24% on Sb"], "r²SCAN+rVV10 with spin–orbit coupling": ["0.15 (×2): filled", "0.20 (×2): filled", "0.58: filled", "0.73: filled", "0.91: filled", "1.37: empty"]}, "charge_correction_eV": 0.67, "nearest_atoms": ["Sb 0.05 0.06 1.56", "Se 1.93 -2.18 2.64", "In 0.01 -0.87 -1.15", "In -2.06 2.08 1.25", "In 2.05 2.08 1.16", "Se -2.10 -2.35 2.84", "Se 1.96 4.43 2.49", "Se -1.99 4.45 2.51", "In 1.95 -4.57 1.57", "In -2.08 -4.61 1.64", "In -4.05 -1.27 1.58", "In 4.02 -1.19 1.47", "Se -4.09 1.16 2.67"]}, {"charge": -2, "method": "HSE06", "net_spin_μB": 0, "structure": "One Sb lies 0.90 Å inwards and 0.98 Å sideways from a site of Se, with 3 In at 2.84 (×2) and 2.87 Å. A site of In is empty, and around it Se–Se is 4.33 Å, against 4.04 Å in the perfect sheet. The two sites are 2.64 Å apart. The sheet bends by 0.3 Å across the cell.", "Bader_charges_e": ["Sb -0.17"], "one_electron_levels_in_the_gap_eV": {"HSE06": ["0.01: filled, 68% on Se, 31% on In", "0.06: filled, 65% on Se, 35% on In", "0.32 (×2): filled, 64% on Se, 34% on In", "0.71: filled, 51% on Se, 32% on In, 17% on Sb", "1.04: filled, 43% on Se, 34% on In, 24% on Sb"], "r²SCAN+rVV10 with spin–orbit coupling": ["0.06 (×4): filled", "0.31 (×2): filled", "0.36 (×2): filled", "0.79 (×2): filled", "1.09 (×2): filled"]}, "charge_correction_eV": 2.71, "nearest_atoms": ["Sb 0.00 0.12 1.86", "In 0.00 -0.80 -0.86", "In -1.97 2.08 1.25", "In 1.97 2.08 1.26", "Se -2.16 -2.43 2.93", "Se 2.17 -2.43 2.96", "Se -1.97 4.47 2.53", "Se 1.97 4.47 2.53", "In 2.05 -4.65 1.72", "In -2.05 -4.66 1.71", "In 4.02 -1.27 1.62", "In -4.02 -1.27 1.61", "Se 4.07 1.17 2.67", "Se -4.07 1.16 2.67"]}], "lowest_neutral_shapes_of_the_search": [{"method": "r²SCAN+rVV10, roughly, in the small cell", "above_the_lowest_eV": 0.0, "net_spin_μB": 0, "structure": "One Sb lies 0.08 Å outwards and 1.06 Å sideways from a site of In, with 1 Se at 2.76 Å and 3 In at 2.85, 2.94 and 3.16 Å. From it, that site's other neighbours are 1 Se at 3.17 Å. A site of Se is empty, and around it In–In is 4.19 Å, against 4.01 Å in the perfect sheet. The two sites are 2.64 Å apart."}, {"method": "r²SCAN+rVV10, roughly, in the small cell", "above_the_lowest_eV": 0.19, "net_spin_μB": 0, "structure": "One Sb lies 0.15 Å outwards and 0.38 Å sideways from a site of In, with 2 Se at 2.63 Å and 1 In at 2.91 Å. A site of Se is empty, and around it In–In is 3.01 Å, against 4.01 Å in the perfect sheet. The two sites are 2.64 Å apart. Of the host's atoms, these have drawn together: In–In from 4.01 to 3.01 Å."}, {"method": "r²SCAN+rVV10, roughly, in the small cell", "above_the_lowest_eV": 0.61, "net_spin_μB": 0, "structure": "One Se lies 0.06 Å beyond the sheet's outer plane of atoms, in a hollow, with 3 In at 2.62, 2.70 and 2.78 Å. One Sb lies 0.08 Å inwards and 0.75 Å sideways from a site of In, with 1 Se at 2.62 Å and 2 In at 2.82 and 2.90 Å. From it, that site's other neighbours are 1 Se at 3.83 Å. A site of Se is empty, and around it In–In is 4.25, 4.44 and 4.69 Å, against 4.01 Å in the perfect sheet. A site of Se is empty, and around it In–In is 3.90 Å, against 4.01 Å in the perfect sheet."}], "run_times": ["r²SCAN+rVV10 single point in our DFT code (36 atoms): 12 s on 4 vCPUs (AMD EPYC).", "r²SCAN+rVV10 rough relaxations of the search, up to eight in turn, in our DFT code, 17 runs (35 atoms): 46 to 961 s each on 4 vCPUs (AMD EPYC, Intel Xeon).", "relaxations with a learned potential, and not DFT (35 atoms): 5 s on one shared H100.", "relaxations with the learned potential PET-MAD, and not DFT (35 atoms): 92 s on 16 vCPUs (AMD EPYC).", "r²SCAN+rVV10 single point in our DFT code, 7 runs (143 to 144 atoms): 79 to 514 s each on 16 vCPUs (AMD EPYC, Intel Xeon).", "r²SCAN+rVV10 relaxation in our DFT code, 11 runs (143 atoms): 123 to 799 s each on 16 vCPUs (AMD EPYC, AMD EPYC 9755, Intel Xeon).", "HSE06 single point in our DFT code (144 atoms): 15 s on one H200.", "HSE06 relaxation in our DFT code, 18 runs (143 atoms): 16 to 45 s each on one H100.", "HSE06 search for a lower electronic state in our DFT code, 7 runs (143 atoms): 48 to 60 s each on one H100.", "r²SCAN+rVV10 search for a lower electronic state in our DFT code, 7 runs (143 atoms): 202 to 1,289 s each on 16 vCPUs (AMD EPYC, Intel Xeon).", "screened hybrid single point in our DFT code (144 atoms): 53 s on one H200.", "screened hybrid single point with a search for a lower electronic state in our DFT code, 5 runs (143 atoms): 73 to 181 s each on one H100.", "rev-vdW-DF2 single point in our DFT code (144 atoms): 48 s on 16 vCPUs (AMD EPYC).", "rev-vdW-DF2 relaxation with a search for a lower electronic state in our DFT code, 5 runs (143 atoms): 306 to 414 s each on 16 vCPUs (AMD EPYC, Intel Xeon).", "r²SCAN+rVV10 spin–orbit single point in our DFT code (144 atoms): 18 s on one H200.", "r²SCAN+rVV10 spin–orbit single point with a search for a lower electronic state in our DFT code, 5 runs (143 atoms): 18 to 50 s each on one H100.", "r²SCAN+rVV10 single point in our DFT code (256 atoms): 119 s on 32 vCPUs (AMD EPYC).", "r²SCAN+rVV10 relaxation in our DFT code, 5 runs (255 atoms): 23 to 56 s each on one H100."]}